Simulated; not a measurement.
{"formula": "MgZrAgZn", "space_group": "F-43m", "property": "Bader charges", "method": {"name": "r²SCAN, with Bader's analysis of the density", "program": "our DFT code", "known_error": "In our tests on over 100 crystals, our DFT code's and VASP's mean charges of an element differed by 0.01 e in the median, and by about 0.3 e at most, in perchlorates, where our DFT code's match a calculation with all the electrons."}, "notes": ["A Bader charge is not an oxidation state: in a salt it's usually smaller, and in an alloy it also counts how the atoms share the space.", "Our own script averages the atoms' charges, and gives any maximum of the density on a bond between two like atoms of a non-metal or metalloid to those atoms.", "Electrons between the atoms, as in an electride, count as an atom's unless the density has a maximum there."], "structure": {"cell": {"a": 6.633}, "sites": [["Mg", "4a", 0, 0, 0], ["Zr", "4b", 0.5, 0.5, 0.5], ["Ag", "4c", 0.25, 0.25, 0.25], ["Zn", "4d", 0.75, 0.75, 0.75]], "relaxed_in": "r²SCAN", "starting_structure": "a calculated one from the Alexandria database"}, "values": {"mean_charges_e": {"Mg": 1.56, "Zr": 1.34, "Ag": -1.66, "Zn": -1.23}, "mean_basin_volumes_Å3": {"Mg": 6.0, "Zr": 16.4, "Ag": 27.2, "Zn": 23.3}}, "ground_state": {"method": "r²SCAN", "program": "our DFT code", "energy_above_hull_meV_per_atom": 77, "magnetic_order": "none"}, "run_times": {"this_property": ["Our DFT code, r²SCAN single point with Bader charges (4 atoms, 14×14×14 k-mesh): 8 s on 4 vCPUs (AMD EPYC)."]}}